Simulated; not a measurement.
{"formula": "Sr4Ti4O11", "space_group": "Amm2", "property": "relaxed structure and formation energy", "method": {"name": "r²SCAN", "program": "dft", "known_error": "On oxides and halides in our tests, it missed measured formation enthalpies by 0.07 eV per atom and volumes by 1% on average. Its competing phases and elements may have used one too. Put on one zero, their energies agreed within 0.13 meV per atom in nine of ten, but about one magnetic run in fifty ended in another state."}, "notes": ["The hull is built from a list of measured and predicted phases of these elements, in the same method. Most of those were relaxed by a learned potential and then loosely by DFT, which in a few left the potential's cell as it was.", "In our tests the cohesive energies of 22 transition metals missed by 0.4 eV per atom on average, and a compound carries its elements' errors in proportion.", "The states at the Fermi level are averaged over about 0.1 eV.", "A label such as Sr1 counts that element's sites, in the structure's order.", "The formation energy is relative to fcc Sr (ferromagnetic in r²SCAN, unlike the real metal; the moments lower it by about 8 meV per atom), ω-Ti (lower in r²SCAN than its usual form) and O₂ molecules.", "Without a U, r²SCAN can turn an insulating oxide or halide with moments into a metal.", "r²SCAN can give a metal moments that are too large, or that the real one lacks, and can choose the wrong order."], "caution": "Some of these results are doubtful; see the notes after them.", "structure": {"cell": {"a": 7.805, "b": 7.845, "c": 7.834}, "sites": [["Sr", "4d", 0, 0.2489, 0], ["Sr", "4e", 0.5, 0.2495, 0.0009], ["Ti", "4c", 0.2419, 0, 0.7494], ["Ti", "4c", 0.2542, 0, 0.251], ["O", "2a", 0, 0, 0.2604], ["O", "2a", 0, 0, 0.7366], ["O", "2b", 0.5, 0, 0.2382], ["O", "4c", 0.2474, 0, 0.9968], ["O", "4c", 0.2694, 0, 0.5033], ["O", "8f", 0.2583, 0.2468, 0.7507]], "relaxed_in": "r²SCAN", "before_relaxation": {"source": "a calculated one from the Open Quantum Materials Database", "space_group": "Pm", "cell": {"a": 5.547, "b": 7.801, "c": 5.556, "beta": 90}, "sites": [["Sr", "1a", 0, 0, 0], ["Sr", "1a", 0.4991, 0, 0.4939], ["Sr", "1b", 0.0091, 0.5, 0.9991], ["Sr", "1b", 0.5091, 0.5, 0.498], ["Ti", "2c", 0.004, 0.2543, 0.4996], ["Ti", "2c", 0.5041, 0.2431, 0.9959], ["O", "1a", 0.0053, 0, 0.525], ["O", "1a", 0.5053, 0, 0.9625], ["O", "1b", 0.0025, 0.5, 0.4665], ["O", "2c", 0.2468, 0.2451, 0.2343], ["O", "2c", 0.2672, 0.2741, 0.7406], ["O", "2c", 0.7392, 0.2448, 0.2563], ["O", "2c", 0.7627, 0.2739, 0.7624]]}}, "values": {"formation_energy_eV_per_atom": -3.317, "energy_above_hull_meV_per_atom": 35, "cohesive_energy_eV_per_atom": 6.33, "band_gap_eV": 0.0, "states_at_fermi_level_per_eV_per_atom": 0.22, "unenhanced_sommerfeld_coefficient_mJ_per_K2_per_mol_of_atoms": 0.53, "density_g_per_cm3": 4.97, "volume_Å3_per_atom": 12.62, "magnetic_order": "ferromagnetic", "kind_of_order_is_decided_in_this_method": false, "net_moment_μB_per_formula_unit": 1.89, "dimensions_of_bonding": 3, "is_polar": true, "nearest_neighbours_Å": {"Ti–O": 1.89, "Sr–O": 2.66}, "neighbours": {"Sr1": "12 O at 2.70 to 2.88 Å [SrO₁₂ cuboctahedron]", "Sr2": "10 O at 2.66 to 2.85 Å", "Ti1": "5 O (1 at 1.89 and 4 at 1.94 Å) [TiO₅ square pyramid]", "Ti2": "6 O (1 at 1.92, 1 at 1.98 and 4 at 1.99 Å) [TiO₆ octahedron]", "O1, O2, O3, O4, O5 and O6": "2 Ti at 1.89 to 1.99 Å (170 to 180° apart) and 4 Sr at 2.66 to 2.88 Å"}, "shortest_distances_of_other_pairs_Å": {"Sr–Ti": 3.35, "Ti–Ti": 3.78, "Sr–Sr": 3.9}, "lowest_mixture_of_other_formulas": [{"formula": "Sr4Ti3O10", "space_group": "I4/mmm", "share_of_atoms": 0.597, "formation_energy_eV_per_atom": -3.413, "structure_is_from": "the Materials Project"}, {"formula": "SrTiO3", "space_group": "I4/mcm", "share_of_atoms": 0.351, "formation_energy_eV_per_atom": -3.454, "structure_is_from": "the Materials Project"}, {"formula": "Ti2O", "space_group": "Pnnm", "share_of_atoms": 0.053, "formation_energy_eV_per_atom": -1.986, "structure_is_by_analogy": true}], "energy_above_that_mixture_meV_per_atom": 35}, "notes_on_the_results": {"notes": ["DFT reaches this structure both by itself and after a learned potential has taken the relaxation's first steps. No distortion of lower symmetry was looked for, except any that an order of spins or orbitals brings, so the crystal may be unstable against one.", "Another state ties with parallel spins, which are shown by convention.", "The crystal's relaxation began in space group Pm with 19 atoms in the primitive cell, and ended within 0.03 Å of the higher symmetry of space group Amm2.", "Another structure of this formula, one from OQMD in space group P4/mmm, is level with the crystal, and has nearly the same volume.", "The magnetic order is undecided, since the lowest states are too close to rank with confidence.", "Its electrons could fill whole bands, but these overlap the next by at least 0.83 eV."]}, "run_times": {"relaxation_and_ground_state": ["The learned potential PET-MAD, first guess at the structure, which DFT may not use (19 atoms): 15 s on 4 vCPUs (AMD EPYC).", "r²SCAN single point, 3 runs (19 atoms): from 20 s (108 k-points, light settings) to 82 s (36 k-points, spin-polarised) on 4 vCPUs, summing to 2.3 min.", "r²SCAN single point, 28 runs (spin-polarised, light settings): from 16 s (19 atoms, 108 k-points) to 40 s (38 atoms, 75 k-points) on 16 vCPUs (AMD EPYC), summing to 14 min.", "r²SCAN relaxation, 6 runs: from 68 s (19 atoms, 150 k-points, 12 steps) to 4.0 min (38 atoms, 90 k-points, spin-polarised, 12 steps) on 16 vCPUs (AMD EPYC), summing to 14 min.", "r²SCAN relaxation (19 atoms, 72 k-points, spin-polarised, 5 steps): 4 s on one H100 GPU.", "r²SCAN single point (38 atoms, 54 k-points, spin-polarised, light settings): 51 s on 16 vCPUs (AMD EPYC).", "r²SCAN single point with band energies, 2 runs (19 atoms, 400 k-points, spin-polarised): 69 s (bands at 5 k-points) and 1.8 min (bands at 280 k-points) on 16 vCPUs (AMD EPYC).", "Together these used 8.6 vCPU-hours and 4 s of an H100."]}}